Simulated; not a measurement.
{"formula": "GdC6N9", "space_group": "Cmcm", "property": "orbital make-up of the electronic states", "method": {"name": "r²SCAN, with Löwdin's projections of the states", "program": "our DFT code", "known_error": "In our tests on 61 crystals, our DFT code and VASP agreed within 0.05 eV on a centre and 1 point on a share nine times in ten, but another choice of orbitals often changes a share by 10 to 60% of itself, and typically moves a centre by 0.1 eV, or by 0.3 for an early metal's d and 0.7 for a metal's p."}, "notes": ["Our DFT code projects the states on free atoms' orbitals, made orthogonal by Löwdin's method, and our own script averages over energy, so counts and shares are approximate.", "A shell's centre is the mean energy of the middle 80% of its filled states, over all its element's atoms, and its marks are the means around their 10% and 90% points. Its count includes its share of the bonds, so a formally empty shell has one too.", "What a shell has below the lowest energy that is counted, as in the 2s bands of N, O and F, is left out, so its count can be short.", "r²SCAN puts Gd's filled 4f states about 3 eV too high, and its empty ones too low.", "Energies are from the valence-band top, and states are counted down to −12 eV. A shell may have gaps between its marks, so its centre is a mean and needn't be a level. Weight in a distant band can pull a mark far out, and the centre too.", "The shares of the highest filled and the lowest empty state are means over any states that are degenerate with them. Those within 0.3 eV can differ, since a flatter band nearby can outweigh that state.", "The rest of the states lies in shells that aren't named, such as most elements' outer s, or in no orbital, as between the atoms. Most metals' empty p shells aren't projected on, so their neighbours' counts and shares take in part of that weight.", "The d shell of Gd is wide enough to take in part of the neighbours' states, so its weight in the filled states can be too high.", "These states are calculated without spin–orbit coupling, which would split Gd 4f.", "The remaining notes are on the crystal's structure and ground state.", "The gap in r²SCAN is typically 20 to 30% too narrow, by our tests.", "r²SCAN can choose the wrong magnetic order, or give one to a crystal that really has none."], "caution": "The crystal's structure or ground state is in some doubt; see the notes after the results.", "values": {"filled_shells": {"Gd 5d": {"electrons_per_atom": 1.3, "centre_eV": -4.2, "lower_mark_eV": -5.3, "upper_mark_eV": -1.5}, "Gd 4f": {"electrons_per_atom": 7.0, "centre_eV": -3.34, "lower_mark_eV": -3.8, "upper_mark_eV": -3.1}, "C 2p": {"electrons_per_atom": 2.1, "centre_eV": -4.62, "lower_mark_eV": -9.8, "upper_mark_eV": -2.2}, "N 2p": {"electrons_per_atom": 3.7, "centre_eV": -3.48, "lower_mark_eV": -8.3, "upper_mark_eV": -0.5}}, "shares_within_0.3_eV_of_the_valence_band_top_percent": {"N 2p": 96, "C 2p": 2, "the rest": 1}, "shares_within_0.3_eV_of_the_conduction_band_bottom_percent": {"Gd 4f": 95, "C 2p": 2, "Gd 5d": 1, "N 2p": 1, "the rest": 1}, "shares_of_the_highest_filled_state_percent": {"N 2p": 97, "C 2p": 1, "Gd 5d": 1, "the rest": 1}, "shares_of_the_lowest_empty_state_percent": {"Gd 4f": 87, "C 2p": 8, "N 2p": 3, "Gd 5d": 2, "the rest": 1}, "other_spins_edge_below_the_valence_band_top_eV": 0.01, "other_spins_edge_above_the_conduction_band_bottom_eV": 0.2, "top_and_bottom_have_opposite_spins": true}, "structure": {"cell": {"a": 7.714, "b": 11.497, "c": 10.264}, "sites": [["Gd", "4c", 0, 0.2137, 0.25], ["C", "8g", 0.1452, 0.9123, 0.25], ["C", "16h", 0.1462, 0.3562, 0.5527], ["N", "4c", 0, 0.9692, 0.25], ["N", "8f", 0, 0.3455, 0.0082], ["N", "8g", 0.2199, 0.3668, 0.25], ["N", "16h", 0.2162, 0.1378, 0.0991]], "relaxed_in": "r²SCAN", "starting_structure": "a calculated one from the Materials Project"}, "ground_state": {"method": "r²SCAN", "program": "our DFT code", "energy_above_hull_meV_per_atom": 288, "magnetic_order": "ferromagnetic", "kind_of_order_is_decided_in_this_method": false}, "notes_on_the_results": {"notes": ["The remaining notes are on the crystal's structure and ground state.", "The magnetic order is undecided, since the lowest states are too close to rank with confidence.", "The gap depends on the order: in r²SCAN and on the same k-points, another state, with opposed spins and no net moment, has a gap that is 0.05 eV wider."]}, "run_times": {"this_property": ["Our DFT code, r²SCAN single point with density of states (32 atoms, 48 k-points, 486-point k-mesh for the density of states, spin-polarised): 84 s on 16 vCPUs (AMD EPYC)."]}}